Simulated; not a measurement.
{"formula": "SmScO3", "space_group": "Pnma", "property": "the elastic constants, and the bulk, shear and Young's moduli", "method": {"name": "small strains, starting from the crystal as relaxed in PBE", "program": "our DFT code", "run_in": "PBE", "as_run": ["Our DFT code strained the relaxed crystal, in PBE."], "in_general": "The cell is strained slightly along each independent direction, its atoms are relaxed, and the elastic constants are read from the stresses, in the ground state's own method and magnetic order. The moduli are Hill's means for a dense polycrystal at 0 K. They say how a perfect crystal gives at first, and nothing of when it yields or breaks. Our DFT code, VASP or ABINIT gives the forces and stresses, and our own scripts fit the constants to them. Outside our DFT code they also relax the atoms, and they correct VASP's stress for its cutoff.", "caveats": ["Our PAW files hold the 4f electrons of Sm in the core, as those of a trivalent ion, so its 4f moments and levels are left out unless a method treats that shell by name."]}, "notes": ["Our DFT code strained the relaxed crystal, in PBE."], "values": {"bulk_modulus_in_GPa": 161, "shear_modulus_in_GPa": 81, "Young's_modulus_in_GPa": 209}, "structure": {"cell": {"a": 5.804, "b": 8.035, "c": 5.545}, "sites": [["Sm", "4c", 0.0592, 0.25, 0.482], ["Sc", "4a", 0, 0, 0], ["O", "4c", 0.4528, 0.25, 0.618], ["O", "8d", 0.1977, 0.5622, 0.6962]], "relaxed_in": "PBE", "starting_structure": "a measured one from the Crystallography Open Database"}, "notes_on_the_results": {"notes": ["Elastic constants in GPa (atoms relaxed under strains of about 1%, x along a and y in the plane of a and b): C₁₁ = 291, C₁₂ = 111, C₁₃ = 118, C₂₂ = 226, C₂₃ = 105, C₃₃ = 277, C₄₄ = 80.9, C₅₅ = 77.4, C₆₆ = 98.9.", "A polycrystal, by Hill's mean: bulk modulus 161 GPa, shear modulus 81.5 GPa, Young's modulus 209 GPa, Poisson's ratio 0.28."]}, "run_times": {"this_calculation": ["Our DFT code, PBE relaxation in a fixed cell for the elastic constants, 6 runs (20 atoms, 72 k-points): from 12 s to 27 s (both of those: 5 steps) on 16 vCPUs, summing to 1.8 min.", "Our DFT code, PBE relaxation in a fixed cell for the elastic constants (20 atoms, 72 k-points, 1 step): 6 s on 4 vCPUs (AMD EPYC).", "Together these used 29 vCPU-minutes."]}}